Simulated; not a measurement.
{"material": "Cr₃Ga on AlGaAs₂(001)", "family": "metallic compounds on III–V and II–VI semiconductors", "design": {"semiconductor": "AlGaAs2", "face": "(001)", "contact": "Cr3Ga"}, "name": "Cr₃Ga on AlGaAs₂(001)", "semiconductor": "AlGaAs2", "semiconductor_face": "(001)", "contact": "Cr3Ga", "contact_structure": "relaxed from COD 1524415", "contact_space_group": "Pm-3n", "spin": "none, so any magnetic order is left out", "terminating_element": null, "segregated_element": null, "method": "Periodic cells of alternating semiconductor and contact, each with two interfaces and its own orientation of the contact, which takes the strain. The learned potential PET-MAD chose each cell's endings and arrangement. Our DFT code then relaxed all but the semiconductor's middle in r²SCAN (PAW, 480 eV). A barrier joins r²SCAN's Fermi level to the bulk's HSE06 band edges through the electrostatic potential in that middle, with spin–orbit coupling in the valence edge. It and the interface energy are means of the cell's two interfaces. The interface energy is against the bulk semiconductor and the strained contact, whose strain energy is the learned potential's, at the chemical potentials given, which are in the middle of any range that is left free, and against the pure element for any added atoms. That with no reservoir has each cell at the potentials that favour it least, of those that the two crystals allow with the difference between the two mixed elements held as given. A relaxation has settled once its forces are under 0.12 eV/Å and the next step promises under 0.03 eV, or once they are under 0.35 eV/Å and two steps have gained under 0.03 eV.", "check_against_measurements": {"summary": "This method failed its comparison with measurements on such contacts. Against 47 published barriers of cleanly laid contacts on III–V crystals, nearly all pure metals and two on an antimony-covered face, it was 0.30 eV off (root mean square), and 0.19 eV too low on average. The difference between two contacts on one crystal was 0.22 eV off, which is worse than the 0.17 eV of predicting none, though the difference between two semiconductors under one metal did beat that. These compounds, the ordered alloys and interface energies are unchecked. So these values are this method's, and aren't known to be a real contact's.", "properties": {}}, "notes": ["with one cell, the barrier is that of the arrangement found, and another search could give a different one", "arsenic's chemical potential is against its layers as r²SCAN relaxed them, which lie much further apart than in grey arsenic", "every interface is clean and at 0 K; the search lets the outer 3 to 4 Å of each crystal mix, which for a reactive metal can take up most or all of the contact, as that may be only 11 Å thick", "the search is short and can miss the lowest arrangement, and the barriers have no image lowering or band bending", "the k-mesh is shifted to leave out the zone's centre, so states at a band's very edge aren't sampled; a negative barrier means that the Fermi level lies in the band, and its size is rough", "VASP supplied the band edges' small steps from the k-mesh to the true extrema, and the spin–orbit shift", "the two mixed elements' chemical potentials differ as the energies of formation of AlAs and GaAs do, or as nearly as the contact allows", "AlGaAs₂ is an ordered crystal, which stands for the alloy with equal parts", "a parent compound's calculated gap is 0.2 to 0.4 eV too narrow, so this crystal's is probably narrower than the real alloy's"], "caution": "Some of these results are doubtful; see the notes after them.", "electron_barrier_eV": 0.96, "hole_barrier_eV": 0.78, "hse06_band_gap_eV": 1.74, "interface_energy_J_per_m2": 1.8, "interface_energy_with_no_reservoir_J_per_m2": 1.88, "values_are": "means over the cells", "cells_without_a_result": 0, "barrier_standard_error_eV": 0.14, "barrier_standard_error_is": "from the 0.14 eV by which such a contact's cells usually scatter", "chemical_potentials_against_the_elements_eV": {"Al": -0.45, "Ga": -0.1, "As": -0.79, "Cr": -0.03}, "cells": [{"contact_face": "(100)", "contact_strains_percent": [-1.4, -1.4], "area_angstrom2": 80.6, "formula": "Al20As41Cr68Ga52", "electron_barrier_eV": 0.96, "hole_barrier_eV": 0.78, "interface_energy_J_per_m2": 1.8, "rough_electron_barriers_at_the_semiconductors_upper_and_lower_faces_from_the_field_in_its_middle_eV": [0.88, 1.03], "k_mesh": [4, 4, 1], "largest_force_eV_per_angstrom": 0.118, "relaxation_settled": true, "thickest_mixed_layer_angstrom": 0.0, "contact_atoms": 92, "contact_atoms_over_3.6_angstrom_from_the_semiconductors": 60, "structure_from_the_learned_potential": {"lattice_angstrom": [[4.015, 8.029, 0.0], [-8.029, 4.015, 0.0], [0.101, -4.77, 38.34]], "species": ["Ga", "Ga", "Ga", "Ga", "Cr", "Cr", "Cr", "Cr", "Cr", "Cr", "Cr", "Cr", "Cr", "Cr", "Cr", "Cr", "Cr", "Cr", "Cr", "Cr", "Cr", "Cr", "Cr", "Cr", "Ga", "Ga", "Ga", "Ga", "As", "Ga", "Ga", "Ga", "Ga", "Ga", "Ga", "As", "As", "As", "As", "As", "Al", "Al", "Al", "Al", "Al", "As", "As", "As", "As", "As", "Ga", "Ga", "Ga", "Ga", "Ga", "As", "As", "As", "As", "As", "Al", "Al", "Al", "Al", "Al", "As", "As", "As", "As", "As", "Ga", "Ga", "Ga", "Ga", "Ga", "As", "As", "As", "As", "As", "Al", "Al", "Al", "Al", "Al", "As", "As", "As", "As", "As", "Ga", "Ga", "Ga", "Ga", "Ga", "As", "As", "As", "As", "As", "Al", "Al", "Al", "Al", "Al", "As", "As", "As", "As", "As", "Ga", "Ga", "Ga", "Ga", "Ga", "Ga", "Ga", "Ga", "Ga", "Cr", "Cr", "Ga", "Ga", "Cr", "Cr", "Cr", "Cr", "Cr", "Cr", "Cr", "Cr", "Cr", "Cr", "Cr", "Cr", "Ga", "Cr", "Cr", "Ga", "Cr", "Cr", "Cr", "Cr", "Ga", "Ga", "Cr", "Cr", "Cr", "Cr", "Cr", "Cr", "Cr", "Cr", "Ga", "Ga", "Ga", "Ga", "Cr", "Cr", "Cr", "Cr", "Cr", "Cr", "Cr", "Cr", "Cr", "Cr", "Cr", "Cr", "Cr", "Cr", "Cr", "Cr", "Ga", "Ga", "Ga", "Ga", "Cr", "Cr", "Cr", "Cr"], "cartesian_positions_angstrom": [[-4.06, 10.963, -17.271], [-2.042, 4.962, -17.298], [-6.079, 6.972, -17.257], [-0.034, 9.004, -17.259], [-2.067, 7.475, -17.247], [-6.045, 4.461, -17.237], [0.008, 6.431, -17.212], [-4.096, 3.499, -17.206], [-0.1, 1.492, -17.192], [-4.026, 8.442, -17.196], [1.945, 5.463, -17.182], [-2.029, 2.458, -17.162], [-4.054, 5.966, -16.132], [1.971, 7.978, -16.092], [-2.053, 9.977, -16.052], [-0.06, 3.954, -15.951], [-0.526, 7.808, -15.191], [-7.604, 4.103, -15.167], [-1.503, 5.971, -15.083], [-2.675, 3.992, -15.066], [-6.636, 5.921, -15.045], [-5.437, 7.972, -15.039], [-4.488, 9.957, -14.942], [-3.624, 2.014, -14.938], [-5.192, 3.901, -14.866], [-2.944, 8.014, -14.86], [1.034, 5.913, -14.805], [-1.128, 1.984, -14.754], [-4.106, 5.973, -13.72], [1.58, 8.081, -13.593], [-0.03, 3.953, -13.289], [-0.9, 8.929, -13.076], [-3.736, 11.496, -12.749], [-3.816, 3.319, -12.646], [-4.327, 8.827, -12.641], [-1.82, 3.954, -11.43], [1.764, 4.046, -11.413], [2.262, 7.992, -11.289], [-5.838, 3.915, -11.282], [-2.293, 8.183, -11.268], [-2.028, 6.01, -10.051], [-6.001, 6.033, -10.02], [-1.901, 2.012, -9.931], [1.912, 5.989, -9.922], [-2.022, 10.068, -9.755], [-4.007, 6.034, -8.585], [-0.077, 6.055, -8.534], [0.071, 1.99, -8.512], [-3.942, 1.993, -8.511], [-4.093, 10.046, -8.476], [-3.996, 4.025, -7.119], [-0.001, 4.024, -7.114], [-4.02, 8.022, -7.096], [0.001, 8.036, -7.073], [4.01, 8.033, -7.06], [-6.002, 4.013, -5.676], [2.003, 4.013, -5.674], [2.004, 8.03, -5.65], [-2.001, 4.019, -5.676], [-2.014, 8.03, -5.667], [-2.007, 10.037, -4.256], [-6.022, 6.022, -4.256], [2.007, 6.022, -4.256], [-2.007, 2.007, -4.256], [-2.007, 6.022, -4.256], [0.0, 10.037, -2.844], [-4.015, 6.022, -2.844], [-4.015, 10.037, -2.844], [0.0, 2.007, -2.844], [0.0, 6.022, -2.844], [-4.015, 4.015, -1.422], [-4.015, 8.029, -1.422], [0.0, 0.0, -1.422], [0.0, 4.015, -1.422], [0.0, 8.029, -1.422], [-6.022, 4.015, 0.0], [2.007, 4.015, 0.0], [2.007, 8.029, 0.0], [-2.007, 4.015, 0.0], [-2.007, 8.029, 0.0], [-2.007, 10.037, 1.411], [-6.022, 6.022, 1.411], [2.007, 6.022, 1.411], [-2.007, 2.007, 1.411], [-2.007, 6.022, 1.411], [0.0, 10.037, 2.822], [-4.015, 6.022, 2.822], [-4.015, 10.037, 2.822], [0.0, 2.007, 2.822], [0.0, 6.022, 2.822], [-4.015, 4.015, 4.245], [-4.015, 8.029, 4.245], [0.0, 0.0, 4.245], [0.0, 4.015, 4.245], [0.0, 8.029, 4.245], [-6.026, 4.082, 5.654], [1.979, 4.005, 5.738], [2.008, 8.019, 5.754], [-1.984, 3.938, 5.658], [-2.008, 8.034, 5.61], [-2.093, 10.074, 6.933], [-1.761, 5.994, 6.919], [-5.82, 6.014, 7.156], [-2.093, 2.011, 7.203], [1.917, 5.994, 7.184], [-3.681, 6.006, 8.329], [-0.217, 10.009, 8.406], [-3.998, 10.039, 8.415], [-0.058, 5.963, 8.645], [-6.732, 5.635, 9.57], [-1.218, 2.3, 9.594], [-3.267, 8.037, 9.722], [-4.33, 4.024, 9.749], [-0.461, 8.103, 9.959], [-5.807, 7.615, 10.637], [-1.826, 5.108, 10.566], [-3.98, 11.144, 10.585], [1.984, 8.278, 11.671], [-1.9, 10.198, 11.812], [0.007, 1.701, 11.863], [-5.901, 4.675, 11.857], [0.108, 4.188, 11.943], [-3.949, 6.216, 11.956], [0.128, 6.682, 12.091], [-1.983, 7.72, 11.956], [-1.926, 2.764, 12.019], [-3.969, 8.697, 12.105], [2.027, 5.754, 12.144], [-3.962, 3.742, 12.166], [0.06, 9.237, 13.0], [-3.99, 11.226, 13.058], [-1.931, 5.209, 13.104], [-5.94, 7.233, 13.144], [-1.457, 1.16, 14.125], [1.572, 7.268, 14.164], [-6.963, 5.203, 14.156], [-5.476, 3.171, 14.195], [-2.446, 9.269, 14.198], [-0.964, 7.237, 14.246], [-0.421, 3.217, 14.224], [0.54, 5.192, 14.257], [-4.448, 5.227, 14.252], [-3.476, 7.203, 14.256], [-2.931, 3.192, 14.313], [-4.967, 9.239, 14.336], [0.044, 9.225, 15.317], [-3.945, 11.262, 15.331], [-1.945, 5.222, 15.362], [-5.976, 7.194, 15.369], [-1.956, 2.702, 16.542], [-5.991, 4.723, 16.511], [0.045, 6.728, 16.527], [-3.965, 8.731, 16.564], [2.065, 8.228, 16.474], [-1.955, 10.236, 16.507], [0.053, 4.205, 16.529], [-3.954, 6.214, 16.536], [-3.953, 3.702, 16.543], [0.082, 1.683, 16.504], [-1.938, 7.722, 16.532], [2.065, 5.718, 16.568], [0.059, 9.226, 17.652], [-3.966, 11.236, 17.685], [-1.949, 5.21, 17.681], [-5.965, 7.221, 17.682], [-0.438, 3.209, 18.808], [-4.456, 5.22, 18.811], [1.564, 7.235, 18.789], [-2.451, 9.242, 18.805], [-1.452, 1.184, 18.779], [-5.471, 3.192, 18.81], [0.548, 5.201, 18.811], [-3.464, 7.218, 18.811], [-2.954, 3.212, 18.824], [-6.964, 5.21, 18.827], [-0.951, 7.213, 18.819], [-4.972, 9.231, 18.853], [0.05, 9.229, 19.934], [-3.953, 11.235, 20.003], [-1.948, 5.209, 20.007], [-5.966, 7.215, 20.002]]}, "structure_relaxed_in_r2scan": {"lattice_angstrom": [[4.015, 8.029, 0.0], [-8.029, 4.015, 0.0], [0.238, -4.734, 38.356]], "species": ["Ga", "Ga", "Ga", "Ga", "Cr", "Cr", "Cr", "Cr", "Cr", "Cr", "Cr", "Cr", "Cr", "Cr", "Cr", "Cr", "Cr", "Cr", "Cr", "Cr", "Cr", "Cr", "Cr", "Cr", "Ga", "Ga", "Ga", "Ga", "As", "Ga", "Ga", "Ga", "Ga", "Ga", "Ga", "As", "As", "As", "As", "As", "Al", "Al", "Al", "Al", "Al", "As", "As", "As", "As", "As", "Ga", "Ga", "Ga", "Ga", "Ga", "As", "As", "As", "As", "As", "Al", "Al", "Al", "Al", "Al", "As", "As", "As", "As", "As", "Ga", "Ga", "Ga", "Ga", "Ga", "As", "As", "As", "As", "As", "Al", "Al", "Al", "Al", "Al", "As", "As", "As", "As", "As", "Ga", "Ga", "Ga", "Ga", "Ga", "As", "As", "As", "As", "As", "Al", "Al", "Al", "Al", "Al", "As", "As", "As", "As", "As", "Ga", "Ga", "Ga", "Ga", "Ga", "Ga", "Ga", "Ga", "Ga", "Cr", "Cr", "Ga", "Ga", "Cr", "Cr", "Cr", "Cr", "Cr", "Cr", "Cr", "Cr", "Cr", "Cr", "Cr", "Cr", "Ga", "Cr", "Cr", "Ga", "Cr", "Cr", "Cr", "Cr", "Ga", "Ga", "Cr", "Cr", "Cr", "Cr", "Cr", "Cr", "Cr", "Cr", "Ga", "Ga", "Ga", "Ga", "Cr", "Cr", "Cr", "Cr", "Cr", "Cr", "Cr", "Cr", "Cr", "Cr", "Cr", "Cr", "Cr", "Cr", "Cr", "Cr", "Ga", "Ga", "Ga", "Ga", "Cr", "Cr", "Cr", "Cr"], "cartesian_positions_angstrom": [[-4.21, 10.939, -17.306], [-2.174, 4.962, -17.285], [-6.235, 6.955, -17.241], [-0.166, 9.008, -17.285], [-2.197, 7.472, -17.234], [-6.197, 4.446, -17.214], [-0.14, 6.445, -17.203], [-4.224, 3.472, -17.181], [-0.224, 1.455, -17.196], [-4.182, 8.444, -17.193], [1.81, 5.451, -17.183], [-2.166, 2.446, -17.182], [-4.197, 5.966, -16.142], [1.836, 7.955, -16.11], [-2.191, 9.986, -16.075], [-0.199, 3.95, -15.987], [-0.638, 7.838, -15.205], [-7.746, 4.003, -15.176], [-1.649, 5.947, -15.047], [-2.797, 4.002, -15.058], [-6.744, 5.992, -14.964], [-5.608, 7.896, -15.021], [-4.59, 10.09, -14.879], [-3.741, 1.932, -14.908], [-5.32, 3.904, -14.854], [-3.08, 8.037, -14.882], [0.897, 5.878, -14.784], [-1.238, 1.988, -14.789], [-4.088, 5.943, -13.69], [1.579, 8.02, -13.612], [0.04, 3.836, -13.284], [-0.962, 8.843, -13.03], [-3.694, 11.565, -12.748], [-3.829, 3.263, -12.668], [-4.374, 8.814, -12.66], [-1.818, 3.937, -11.466], [1.768, 4.04, -11.355], [2.274, 8.001, -11.304], [-5.818, 3.912, -11.269], [-2.344, 8.149, -11.239], [-2.022, 5.977, -10.044], [-5.994, 6.023, -9.98], [-1.909, 2.014, -9.945], [1.932, 6.003, -9.913], [-2.03, 10.054, -9.758], [-3.994, 6.017, -8.559], [-0.066, 6.06, -8.527], [0.056, 1.978, -8.498], [-3.943, 1.989, -8.51], [-4.089, 10.05, -8.456], [-3.999, 4.012, -7.113], [0.0, 4.02, -7.121], [-4.013, 8.017, -7.096], [-0.003, 8.037, -7.075], [4.008, 8.031, -7.047], [-6.002, 4.013, -5.669], [2.003, 4.012, -5.679], [1.997, 8.03, -5.65], [-2.0, 4.016, -5.678], [-2.013, 8.031, -5.663], [-2.007, 10.037, -4.256], [-6.022, 6.022, -4.256], [2.007, 6.022, -4.256], [-2.007, 2.007, -4.256], [-2.007, 6.022, -4.256], [0.0, 10.037, -2.844], [-4.015, 6.022, -2.844], [-4.015, 10.037, -2.844], [0.0, 2.007, -2.844], [0.0, 6.022, -2.844], [-4.015, 4.015, -1.422], [-4.015, 8.029, -1.422], [0.0, 0.0, -1.422], [0.0, 4.015, -1.422], [0.0, 8.029, -1.422], [-6.022, 4.015, 0.0], [2.007, 4.015, 0.0], [2.007, 8.029, 0.0], [-2.007, 4.015, 0.0], [-2.007, 8.029, 0.0], [-2.007, 10.037, 1.411], [-6.022, 6.022, 1.411], [2.007, 6.022, 1.411], [-2.007, 2.007, 1.411], [-2.007, 6.022, 1.411], [0.0, 10.037, 2.822], [-4.015, 6.022, 2.822], [-4.015, 10.037, 2.822], [0.0, 2.007, 2.822], [0.0, 6.022, 2.822], [-4.015, 4.015, 4.245], [-4.015, 8.029, 4.245], [0.0, 0.0, 4.245], [0.0, 4.015, 4.245], [0.0, 8.029, 4.245], [-6.028, 4.091, 5.65], [1.991, 3.993, 5.727], [2.018, 8.042, 5.749], [-1.994, 3.941, 5.632], [-2.016, 8.049, 5.601], [-2.09, 10.085, 6.946], [-1.803, 5.997, 6.895], [-5.834, 6.011, 7.173], [-2.073, 2.043, 7.22], [1.962, 5.996, 7.151], [-3.703, 5.977, 8.349], [-0.197, 9.997, 8.4], [-3.986, 10.032, 8.443], [-0.044, 5.946, 8.537], [-6.743, 5.829, 9.569], [-1.186, 2.393, 9.595], [-3.224, 8.007, 9.717], [-4.265, 3.969, 9.8], [-0.456, 8.017, 9.854], [-5.81, 7.886, 10.474], [-1.771, 5.28, 10.521], [-4.014, 11.173, 10.604], [1.959, 8.348, 11.67], [-1.913, 10.217, 11.844], [0.051, 1.693, 11.858], [-6.031, 4.748, 11.75], [0.085, 4.234, 11.93], [-3.997, 6.235, 11.905], [0.097, 6.779, 12.1], [-1.905, 7.684, 11.902], [-2.091, 2.916, 11.926], [-4.023, 8.737, 12.095], [2.057, 5.783, 12.16], [-3.942, 3.743, 12.218], [0.066, 9.274, 13.064], [-4.0, 11.268, 13.084], [-1.956, 5.26, 13.105], [-5.95, 7.283, 13.1], [-1.438, 1.202, 14.124], [1.57, 7.295, 14.169], [-6.938, 5.232, 14.144], [-5.467, 3.203, 14.219], [-2.448, 9.276, 14.207], [-0.961, 7.27, 14.265], [-0.418, 3.229, 14.2], [0.55, 5.229, 14.23], [-4.449, 5.238, 14.224], [-3.463, 7.241, 14.213], [-2.907, 3.214, 14.336], [-4.962, 9.271, 14.35], [0.04, 9.255, 15.331], [-3.937, 11.296, 15.328], [-1.941, 5.26, 15.343], [-5.98, 7.228, 15.334], [-1.949, 2.737, 16.564], [-5.996, 4.753, 16.518], [0.052, 6.758, 16.547], [-3.953, 8.754, 16.561], [2.065, 8.261, 16.478], [-1.954, 10.267, 16.528], [0.054, 4.237, 16.513], [-3.96, 6.244, 16.507], [-3.956, 3.735, 16.554], [0.074, 1.717, 16.493], [-1.944, 7.751, 16.54], [2.057, 5.75, 16.58], [0.061, 9.254, 17.67], [-3.976, 11.262, 17.68], [-1.955, 5.244, 17.687], [-5.962, 7.256, 17.675], [-0.442, 3.241, 18.808], [-4.465, 5.249, 18.797], [1.565, 7.258, 18.809], [-2.446, 9.272, 18.82], [-1.455, 1.216, 18.795], [-5.474, 3.227, 18.84], [0.556, 5.237, 18.81], [-3.459, 7.241, 18.805], [-2.959, 3.24, 18.846], [-6.975, 5.239, 18.834], [-0.948, 7.249, 18.846], [-4.959, 9.258, 18.862], [0.045, 9.265, 19.978], [-3.953, 11.264, 20.025], [-1.945, 5.242, 20.009], [-5.971, 7.245, 20.001]]}}], "notes_on_the_results": {"notes": ["the search could add or remove atoms at the chemical potentials given, as if from a reservoir, and the interface energy includes what that gained; had the two crystals been their only source, with pure elements left over or the alloy's proportions shifted, the same cells would give 1.88 J/m², or less if those elements reacted in turn", "along (001) this ordered alloy is a stack of pure planes, and the search tried only three of each face's four endings, so which parent compound's layer meets the contact, and a surplus of up to a plane, may come from that limit or from only a slight preference"]}, "run_times": ["structure search with the learned potential PET-MAD (181 atoms): 1,013 s on 16 vCPUs (AMD EPYC).", "r²SCAN relaxation in our DFT code (181 atoms): 778 s on 16 vCPUs (AMD EPYC).", "r²SCAN single point in our DFT code (181 atoms): 562 s on 60 vCPUs (AMD EPYC)."]}